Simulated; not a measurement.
{"formula": "La2Ni4ZnSi3", "space_group": "P-4m2", "property": "relaxed structure and formation energy", "method": {"name": "r²SCAN", "program": "dft", "known_error": "On alloys and other crystals with few anions or none in our tests, it missed measured formation enthalpies by 0.05 eV per atom and volumes by 1.5% on average. Its competing phases and elements may have used one too. Put on one zero, their energies agreed within 0.13 meV per atom in nine of ten, but about one magnetic run in fifty ended in another state."}, "notes": ["A learned potential took the relaxation's first steps, and DFT finished it. No distortion of lower symmetry was looked for, except any that an order of spins or orbitals brings, so the crystal may be unstable against one.", "The hull is built from a list of measured and predicted phases of these elements, in the same method. Most of those were relaxed by a learned potential and then loosely by DFT, which in a few left the potential's cell as it was.", "In our tests the cohesive energies of 22 transition metals missed by 0.4 eV per atom on average, and a compound carries its elements' errors in proportion.", "The states at the Fermi level are averaged over about 0.1 eV.", "A label such as Ni1 counts that element's sites, in the structure's order.", "Our list of phases has no other structure of this formula, so none was compared."], "values": {"formation_energy_eV_per_atom": -0.681, "energy_above_hull_meV_per_atom": 6, "cohesive_energy_eV_per_atom": 4.88, "band_gap_eV": 0.0, "states_at_fermi_level_per_eV_per_atom": 0.55, "unenhanced_sommerfeld_coefficient_mJ_per_K2_per_mol_of_atoms": 1.3, "density_g_per_cm3": 6.75, "volume_Å3_per_atom": 16.28, "magnetic_order": "none", "dimensions_of_bonding": 3, "is_polar": false, "nearest_neighbours_Å": {"Ni–Si": 2.36, "Ni–Zn": 2.41, "La–Ni": 3.14}, "neighbours": {"La": "8 Ni (4 at 3.14 and 4 at 3.15 Å), 6 Si (4 at 3.16 and 2 at 3.17 Å) and 2 Zn at 3.17 Å [1 more Si at 3.54 Å]", "Ni1 and Ni2": "4 Si at 2.36 Å, 4 Ni at 2.91 Å and 4 La at 3.15 Å", "Ni3": "3 Si (1 at 2.40 and 2 at 2.41 Å), 2 Zn at 2.41 Å and 4 La at 3.14 Å", "Zn": "4 Ni at 2.41 Å, 4 Si at 2.91 Å and 4 La at 3.17 Å", "Si1": "4 Ni at 2.41 Å, 4 Zn at 2.91 Å and 4 La at 3.17 Å", "Si2": "5 Ni (4 at 2.36 and 1 at 2.40 Å) and 4 La at 3.16 Å [1 more La at 3.54 Å]"}, "shortest_distances_of_other_pairs_Å": {"Si–Si": 3.72}, "lowest_mixture_of_other_formulas": [{"formula": "LaNi2Si2", "space_group": "I4/mmm", "share_of_atoms": 0.325, "formation_energy_eV_per_atom": -0.778, "structure_is_from": "the Materials Project"}, {"formula": "La2Ni3Si2", "space_group": "P2_1/c", "share_of_atoms": 0.28, "formation_energy_eV_per_atom": -0.709}, {"formula": "LaNi5Si3", "space_group": "Cmcm", "share_of_atoms": 0.27, "formation_energy_eV_per_atom": -0.698, "structure_is_from": "Alexandria"}, {"formula": "LaZn4", "space_group": "Cmcm", "share_of_atoms": 0.125, "formation_energy_eV_per_atom": -0.372, "structure_is_from": "the Materials Project"}], "energy_above_that_mixture_meV_per_atom": 6}, "structure": {"cell": {"a": 4.121, "c": 9.591}, "sites": [["La", "2g", 0, 0.5, 0.2486], ["Ni", "1a", 0, 0, 0], ["Ni", "1b", 0.5, 0.5, 0], ["Ni", "2g", 0, 0.5, 0.6294], ["Zn", "1c", 0.5, 0.5, 0.5], ["Si", "1d", 0, 0, 0.5], ["Si", "2g", 0, 0.5, 0.8794]], "relaxed_in": "r²SCAN", "before_relaxation": {"source": "a calculated one from the Alexandria database", "space_group": "P-4m2", "cell": {"a": 4.131, "c": 9.672}, "sites": [["La", "2g", 0, 0.5, 0.2488], ["Ni", "1a", 0, 0, 0], ["Ni", "1b", 0.5, 0.5, 0], ["Ni", "2g", 0, 0.5, 0.6324], ["Zn", "1c", 0.5, 0.5, 0.5], ["Si", "1d", 0, 0, 0.5], ["Si", "2g", 0, 0.5, 0.8787]]}}, "notes_on_the_results": {"notes": ["The formation energy is relative to double hcp La, ferromagnetic fcc Ni, hcp Zn and diamond Si.", "The relaxed crystal is itself among the listed phases, one from Alexandria.", "No lower state came from starting with parallel or opposed spins. The first, coarse run had moments, which died in the relaxation."]}, "run_times": {"relaxation_and_ground_state": ["The learned potential PET-OMat, first guess at the structure, which DFT may not use (10 atoms): 10 s on 4 vCPUs (AMD EPYC).", "r²SCAN single point, 12 runs: from 11 s (10 atoms, 216 k-points, light settings) to 2.2 min (20 atoms, 128 k-points, spin-polarised, light settings) on 4 vCPUs, summing to 7.5 min.", "r²SCAN relaxation (10 atoms, 256 k-points, spin-polarised, 5 steps): 62 s on 16 vCPUs (Intel Xeon).", "r²SCAN relaxation (10 atoms, 256 k-points, spin-polarised, 5 steps): 35 s on 4 vCPUs (AMD EPYC 9R45).", "r²SCAN single point with band energies (10 atoms, 256 k-points, bands at 144 k-points): 13 s on 16 vCPUs (AMD EPYC).", "Together these used 53 vCPU-minutes."]}}